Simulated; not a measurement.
{"fragment": "Al(N(CH3)3)", "formula": "AlC3H9N", "face": "Ir(111)", "about": "Part of a network of reactions for the thermal atomic layer deposition of Ir on itself. The slab was cut from the crystal at rev-vdW-DF2's lattice (a = 3.859 Å), and is 11.1 Å thick, with its lowest 67% of atoms held. In rev-vdW-DF2's tests of this slab with Cl, CO and an adatom, a finer k-mesh than the energies' moved an energy of adsorption by up to 0.02 eV (1.0%), a wider cell (where the site was the same) by 0.05 eV (2.3%), and more held layers by 0.06 eV (2.9%), where the percentages are of those energies' mean size.", "method": "Plane-wave PAW DFT. rev-vdW-DF2 made the structures and vibrations, from starts that learned potentials proposed, and r²SCAN+rVV10, optB88-vdW and RPBE are single points on those structures. optB88-vdW is close kin to rev-vdW-DF2, so their agreement shows little, and RPBE has no dispersion, so it binds large fragments too weakly. A star marks what is adsorbed. Each fragment is alone in its cell on a clean face, where a film that grows is crowded and rough. Energies are electronic, with no zero-point energy unless they say so. The slab is Ir96, with its lowest 64 atoms held, in a cell of 1.03 nm² by 30 Å, with a dipole correction. Its k-mesh is 2×2 shifted for structures and 3×3 shifted for energies, which are extrapolated from a Gaussian smearing of 0.2 eV. Each energy had a search for lower electronic states. rev-vdW-DF2's also tested for a magnet, and the other methods have spin only where it found one. Free molecules and solids were relaxed in rev-vdW-DF2 too, in cells and meshes of their own, and each method has one cutoff for them and the slab. Atoms count as bonded within 1.22 times the sum of their covalent radii plus 0.1 Å, and hollows of different stacking aren't told apart. Wavenumbers are with the slab held still, so by the reduced mass the stretch of a bond to one of its atoms is too low, by up to about half where that atom is much the lighter.", "search": "The learned potential PET-MAD relaxed 112 starts, which were made by docking it at random sites. It then tried 96 changes to the lowest. Another learned potential relaxed 144 more starts. DFT relaxed 4 of the proposed structures.", "known_errors": ["Against 9 binding energies of H, O and small molecules on Ru, Rh and Ir, derived from measurements, the mean absolute error was 0.33 eV (29% of the mean size) in rev-vdW-DF2, 0.49 (43%) in r²SCAN+rVV10, 0.33 (29%) in optB88-vdW and 0.29 (25%) in RPBE. In rev-vdW-DF2, all of them were too strong. RPBE's error is mostly that of NH₃ and two alkanes, which it binds too weakly or not at all. In rev-vdW-DF2, 7 differences between them of over 0.2 eV (0.61 on average) were 25% off, and 100% had the right sign. So rev-vdW-DF2 missed our pass mark (0.2 eV and 25%, with differences under 50% off and 85% right in sign). Trends between faces are barely tested. No measured case had a halogen, a precursor or a large ligand, or was on Mo or a compound.", "In all 26 whole reactions that were checked against tabulated enthalpies (of metal halides, carbonyls and RuO₄), all four methods put the way from the gaseous precursor to the film too far uphill, by a mean 1.6 to 1.9 eV a molecule (47% to 57% of the mean size). Their spread doesn't show this error, and how it's shared among the steps is unknown.", "A random 75 early fragments were searched again, about three times as hard and from another seed. In rev-vdW-DF2 that found a state over 0.1 eV lower (3% of a mean formation energy) in 6 of them, by at most 0.8 eV. The larger ones among them had had about 50 to 65 starts on PET-MAD, where later ones have 112."], "formation_energy_eV": {"reaction": "Al(solid) + 3 CH4(g) + NH3(g) → Al(N(CH3)3)* + 3 H2(g)", "rev-vdW-DF2": -0.48, "r²SCAN+rVV10": -0.5, "optB88-vdW": -0.6, "RPBE": 1.02, "range": "1.62 eV, 249% of their mean size (0.12 eV without RPBE)", "signs": "differ, but only by RPBE's"}, "in_rev-vdW-DF2": {"bonded": "Al to 3 Ir", "bonds_to_the_slab_Å": {"Al1–Ir(s)": [2.41, 2.41, 2.41]}, "own_bonds_Å": {"Al1–N6": 1.99, "C2–N6": 1.49, "N6–C7": 1.49, "N6–C11": 1.49}, "bader_charge_e": 1.97, "bader_charges_e": {"Al1": 1.98, "C2": 0.27, "N6": -1.18, "C7": 0.27, "C11": 0.27}, "work_function_eV": {"clean": 5.75, "with_it": 3.23}, "d_band_centre_of_the_bonded_atoms_when_clean_eV": -2.13, "largest_move_of_a_slab_atom_Å": 0.12, "wavenumbers_cm-1": "22 39 48 146 150 151 230 252 255 274 278 405 406 416 566 792 976 977 1038 1083 1083 1226 1227 1227 1395 1396 1424 1431 1432 1435 1453 1454 1462 2931 2934 2938 3015 3016 3016 3038 3039 3039", "structure_Å": "Al1 0.00 0.00 1.78; C2 0.03 -1.46 4.20; H3 0.93 -1.95 3.80; H4 -0.85 -1.98 3.81; H5 0.04 -1.52 5.30; N6 0.00 -0.04 3.77; C7 -1.24 0.63 4.25; H8 -1.25 1.67 3.89; H9 -1.26 0.62 5.35; H10 -2.11 0.11 3.85; C11 1.21 0.68 4.25; H12 1.19 1.72 3.88; H13 2.11 0.19 3.84; H14 1.24 0.67 5.35; Ir(s) -1.46 -0.82 0.04; Ir(s) 1.45 -0.83 0.05; Ir(s) -0.02 1.68 0.05"}, "run_times": ["a search for a fragment's poses with the learned potential PET-MAD (110 atoms): 1,084 s on 16 vCPUs (Intel Xeon).", "relaxations with a learned potential, and not DFT (110 atoms): 35 s on one shared H100.", "rev-vdW-DF2 relaxation of a slab, 5 runs (96 to 110 atoms): 58 to 628 s each on 16 vCPUs (AMD EPYC, Intel Xeon).", "rev-vdW-DF2 single point on a slab, with a search for lower electronic states, 3 runs (96 to 110 atoms): 37 to 739 s each on 16 vCPUs (AMD EPYC, Intel Xeon).", "r²SCAN+rVV10 single point on a slab, with a search for lower electronic states, 2 runs (96 to 110 atoms): 236 to 276 s each on 16 vCPUs (AMD EPYC).", "optB88-vdW single point on a slab, with a search for lower electronic states, 2 runs (96 to 110 atoms): 70 to 246 s each on 16 vCPUs (AMD EPYC, Intel Xeon).", "RPBE single point on a slab, with a search for lower electronic states, 2 runs (96 to 110 atoms): 52 to 98 s each on 16 vCPUs (AMD EPYC, Intel Xeon).", "rev-vdW-DF2 force constants of an adsorbate by finite differences in the DFT code, 3 runs (110 atoms): 884 to 1,182 s each on 16 vCPUs (AMD EPYC, Intel Xeon)."]}